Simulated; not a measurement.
{"title": "HF breaking the last Ge–Ge back bond of (*Ge)GeF₃, with NH₃ as the proton's relay, on Ge(110), with one H on each top Ge atom (after 2 HF)", "sort": "cleavage of the last back bond", "process": "chemical etching, by neutral molecules or atoms in a vacuum, with no ions, light or solvent", "equation": "(*Ge)GeF₃ + HF(g) + NH₃(g) → *GeH + GeF₄(g) + NH₃(g)", "notation": "A star marks an atom that is bound to the rest of the solid, a dot a dangling bond, and (g) one molecule or atom in the gas.", "surface": "Ge(110), with one H on each top Ge atom. On the reacting Ge atom, F took the place of H. The surface had already been through (*Ge)(*GeH)₂GeF + HF(g) → (*Ge)(*GeH)GeF₂ + *GeH₂. Then came (*Ge)(*GeH)GeF₂ + HF(g) → (*Ge)GeF₃ + *GeH₂. Each earlier step gave the lowest such product that a search found, whatever its barrier.", "molecules": ["HF, hydrogen fluoride", "NH₃, ammonia"], "series": [{"series": "A molecule breaks one of a surface atom's bonds (the etchant: HF; the surface: Ge(110), with one H on each top Ge atom; the site: 1; the bond: to *Ge (a back bond); the atom's end groups: F₃; the atom's bonds to the solid: 1; the earlier steps: 2 × HF)", "what_changes": "the proton's relay", "here": "NH₃"}, {"series": "A molecule breaks one of a surface atom's bonds (the etchant: HF; the proton's relay: NH₃; the atom's end groups: F₃; the atom's bonds to the solid: 1; the earlier steps: 2 × HF; the kind of bond: one to the solid)", "what_changes": "the surface and its site", "here": "Ge(110), with one H on each top Ge atom; site 1; (*Ge)GeF₃; bond to *Ge (a back bond)"}, {"series": "A molecule breaks one of a surface atom's bonds (the etchant: HF; the proton's relay: NH₃; the surface: Ge(110), with one H on each top Ge atom; the site: 1; the atom's end groups at first: F; the kind of bond: one to the solid; the earlier steps' gas: HF)", "what_changes": "the number of earlier steps on that atom, and where an atom has unlike bonds the one that breaks", "here": "2, (*Ge)GeF₃, bond to *Ge (a back bond)"}], "method": {"slab": "The slab was cut from the bulk crystal, with 5 atomic layers and an H-capped back. The lowest layer and its H are held. For this record DFT relaxed all but the 24 held atoms of the slab's 88 (Ge₆₀H₂₅F₃), in a periodic cell of 12.00 by 11.31 Å at 90° (1.36 nm²) that is 27.5 Å high.", "dft": "Plane-wave PAW DFT, with a cutoff of 570 eV (around which the plane waves fade out), a 2×2 mesh of k-points shifted from Γ by 0.5 and 0.5 of a step, Gaussian smearing of 0.01 eV and a dipole correction. Each gas is one molecule in a box, at the same cutoff. Structures were converged on r²SCAN+rVV10's own forces, to 0.03 eV/Å unless a doubt says otherwise, by our optimiser, in which a learned potential only chooses the next point. Each energy is then a single point with a search for lower electronic states, magnetic ones included. The values in HSE06-D3(BJ), rev-vdW-DF2, RPBE and ωB97M-V are such single points on r²SCAN+rVV10's structures, and not those methods' own minima or saddles. RPBE has no dispersion term, so can put a state that dispersion binds, as it does a large adsorbed molecule, far too high.", "search": "Paths were searched with the potential PET-MAD (PET-MAD-S 1.6, learned from r²SCAN without spin), with D3(BJ) added. From 1 choice of reacting atoms it relaxed 152 poses with the bonds half made, tried to climb from 4 of them to saddles, and drove the bonds from 42 other starts, and found 2 paths, repeats included. 3 of the lowest paths were then tried in DFT. The record gives one that runs downhill from the gas if there is one, and otherwise the lowest, preferring those without side reactions. Each saddle has a negative curvature in DFT, and was followed down on both sides. A lower path, or another reaction altogether, may exist. Any barrier between the gas and the path's start wasn't searched for in DFT. Beside those counts, a second search from 22 new starts, with another learned potential, offered DFT two further paths. The path that is given came from it. The lowest product was also sought by a second search, from new starts.", "zero_point_terms": "They are harmonic, from the vibrations of 14 atoms at and around the reacting bonds, with all the others held.", "warnings": "The optimiser's points go through the program's interface for dynamics, which can warn of a trajectory's energy whenever the search jumps to an unrelated structure. A real change of electronic state at a given structure shows against its single point, and is then listed as a doubt."}, "known_errors": ["Where 17 saddles from the same search were set against experiments, mostly for small molecules on silicon and metals, r²SCAN+rVV10's energy from the gas was off by 0.38 eV on average (70% of their mean size), and too low in 16. Against seven measured activation energies of eliminations from silanes, halodisilanes and germanes in the gas, r²SCAN+rVV10 with zero-point terms was off by 0.18 eV on average (8%), and missed our mark on the changes between like reactions (0.28 eV off, or about 100% of their mean size). On those molecules ωB97M-V (7%) and CCSD(T) (5%) met our marks. The highest step of one atom's removal didn't predict the measured activation energies of eight whole etches of Si and SiO₂, and missed our mark. Three of those, all by halogens or their atoms, had a stage for which no path to a stable product was found, and the other five were off by 0.8 eV on average (about 80%).", "In a random 44 steps with a whole barrier, a harder search from another seed moved that by a mean 0.04 eV (3%), and lowered no highest saddle by over 0.05 eV, but in two it found only a barrier 0.3 or 0.5 eV (5 or 48%) higher. Of eight with a partial or stray path, it lowered one by 1.05 eV (75% of those barriers' mean). Of 11 with no barrier, it gave a saddle in one. ", "Energies are electronic ones, extrapolated to no smearing, with no zero-point, thermal or entropy terms and no spin–orbit coupling. They hold for this slab and coverage, and the slab's size wasn't varied for this case.", "A surface that earlier steps prepared may not be in its lowest form. ", "The earlier steps leave the group in a pit, where its neighbours' new atoms can press on it, and its leaving relieves that strain. "], "doubts": ["Some of these results are doubtful; see the notes after them."], "reacting_bonds": {"mechanism_searched": "The reacting Ge atom gains F, and the Ge atom from which it parts gains H. The proton goes by way of NH₃, which takes it and gives up one of its own.", "site_and_mechanism": "by a relay", "bonds_to_form": ["Ge49–F89", "N91–H90", "Ge45–H92"], "bonds_to_break": ["F89–H90", "N91–H92", "Ge49–Ge45"]}, "outcome": "One saddle was found on the path.", "values": [{"quantity": "barrier, for a later part of the step", "definition": "The energy of the saddle less that of the adsorbed complex. The path itself starts 0.48 eV above the latter, and no barrier between those two was calculated.", "eV": {"r²SCAN+rVV10": 0.72, "HSE06-D3(BJ)": 0.78, "rev-vdW-DF2": 0.79, "RPBE": 0.36, "ωB97M-V": 0.92}, "agreement": "The slab's 4 methods with dispersion span 0.20 eV, or 28% of r²SCAN+rVV10's value.", "zero_point_term_to_add_eV": {"r²SCAN+rVV10": -0.1}}, {"quantity": "saddle's energy from the gas, for a later part of the step", "definition": "The energy of the saddle less that of the reactants apart. It's negative where the saddle lies below the gas's level.", "eV": {"r²SCAN+rVV10": -0.34, "HSE06-D3(BJ)": -0.21, "rev-vdW-DF2": -0.25, "RPBE": -0.28, "ωB97M-V": -0.03}, "agreement": "The slab's 4 methods with dispersion agree on the sign, and span 0.31 eV, or 91% of r²SCAN+rVV10's value. RPBE, without dispersion, has the same sign as r²SCAN+rVV10.", "zero_point_term_to_add_eV": {"r²SCAN+rVV10": 0.05}}, {"quantity": "reverse barrier, for a part of the step", "definition": "The energy of the saddle less that of the path's end.", "eV": {"r²SCAN+rVV10": 0.49, "HSE06-D3(BJ)": 0.53, "rev-vdW-DF2": 0.42, "RPBE": 0.53, "ωB97M-V": 0.78}, "agreement": "The slab's 4 methods with dispersion span 0.36 eV, or 73% of r²SCAN+rVV10's value.", "zero_point_term_to_add_eV": {"r²SCAN+rVV10": -0.02}}, {"quantity": "adsorption energy", "definition": "The energy of the adsorbed complex less that of the reactants apart. It's negative where the gas binds, before it reacts. Only places near the reacting sites were searched.", "eV": {"r²SCAN+rVV10": -1.06, "HSE06-D3(BJ)": -0.99, "rev-vdW-DF2": -1.04, "RPBE": -0.64, "ωB97M-V": -0.95}, "agreement": "The slab's 4 methods with dispersion agree on the sign, and span 0.11 eV, or 10% of r²SCAN+rVV10's value. RPBE, without dispersion, has the same sign as r²SCAN+rVV10.", "zero_point_term_to_add_eV": {"r²SCAN+rVV10": 0.15}}, {"quantity": "reaction energy", "definition": "The energy of the products apart less that of the reactants apart. It's negative where the step releases energy. The surface after was relaxed from this path's end, and may not be in its lowest form.", "eV": {"r²SCAN+rVV10": -0.34, "HSE06-D3(BJ)": -0.28, "rev-vdW-DF2": -0.3, "RPBE": -1.17, "ωB97M-V": -0.32}, "agreement": "The slab's 4 methods with dispersion agree on the sign, and span 0.06 eV, or 18% of r²SCAN+rVV10's value. RPBE, without dispersion, has the same sign as r²SCAN+rVV10.", "zero_point_term_to_add_eV": {"r²SCAN+rVV10": 0.0}}, {"quantity": "reaction energy before anything leaves", "definition": "The energy of the path's end less that of the reactants apart.", "eV": {"r²SCAN+rVV10": -0.83, "HSE06-D3(BJ)": -0.74, "rev-vdW-DF2": -0.68, "RPBE": -0.81, "ωB97M-V": -0.8}, "agreement": "The slab's 4 methods with dispersion agree on the sign, and span 0.15 eV, or 18% of r²SCAN+rVV10's value. RPBE, without dispersion, has the same sign as r²SCAN+rVV10.", "zero_point_term_to_add_eV": {"r²SCAN+rVV10": 0.07}}, {"quantity": "desorption energy of what leaves", "definition": "The energy of the products apart less that of the path's end. It includes the surface's relaxation afterwards, and no barrier to it was searched for.", "eV": {"r²SCAN+rVV10": 0.49, "HSE06-D3(BJ)": 0.46, "rev-vdW-DF2": 0.37, "RPBE": -0.36, "ωB97M-V": 0.49}, "agreement": "The slab's 4 methods with dispersion agree on the sign, and span 0.12 eV, or 24% of r²SCAN+rVV10's value. RPBE, without dispersion, has the opposite sign to r²SCAN+rVV10.", "zero_point_term_to_add_eV": {"r²SCAN+rVV10": -0.07}}], "notes": ["A separate search over sites and conformers found no product of this equation alone that lies more than 0.05 eV below this path's.", "No rate is given, since the barrier or the vibrations that were calculated don't support one."], "states": {"about": "All of these are r²SCAN+rVV10's, unless a key names another method. An atom's number is its place in the cell, and a bonded neighbour is any atom within about 1.3 times the sum of the covalent radii, which at a saddle can be a mere contact. Energies count from the surface before the step, with any arriving gas far away. An imaginary wavenumber is from DFT's curvature along a direction that the optimiser's model gave, so its size is a lower limit. Stiff vibrations are the harmonic ones above 1300 cm⁻¹, of the atoms around the reacting bonds alone. Bader's charges are left out where their basins were doubtful, and on a slab with covalent bonds between like atoms, where their signs can mislead. Löwdin's are on another scale, and are too positive by the electrons that their orbitals miss, as their mean shows. A slab's gap and edges are those of the whole thin slab at its k-points, surface states and underside included, so they aren't the material's own. Those points omit Γ, so they can overstate even the slab's gap, and serve only to compare states. Where a molecule has no bound empty level, its LUMO is a state of its box. The dipole is the whole cell's, and is positive where its positive end is on top.", "in_order": [{"state": "the surface before the step", "is": "a minimum", "lengths_Å": {"Ge49–Ge45": 2.53}, "bonded_neighbours_Å": {"Ge45": "Ge39 2.45, Ge37 2.46, Ge49 2.53, Ge28 2.53", "Ge49": "F85 1.74, F87 1.74, F84 1.75, Ge45 2.53"}, "loewdin_charges_e": {"Ge45": 0.0, "Ge49": 1.36, "mean of all atoms": 0.03}, "gap_eV": {"r²SCAN+rVV10": 1.77, "HSE06-D3(BJ)": 2.19}, "band_edges_from_the_vacuum_eV": {"r²SCAN+rVV10": {"highest_filled": -5.44, "lowest_empty": -3.67}, "HSE06-D3(BJ)": {"highest_filled": -5.63, "lowest_empty": -3.44}}, "dipole_e_Å": -0.38}, {"state": "the first arriving gas", "is": "a molecule of HF", "lengths_Å": {"F89–H90": 0.92}, "stiff_vibrations_per_cm": [4095], "bonded_neighbours_Å": {"F89": "H90 0.92", "H90": "F89 0.92"}, "loewdin_charges_e": {"F89": -0.46, "H90": 0.53, "mean of all atoms": 0.04}, "homo_lumo_gap_eV": {"r²SCAN+rVV10": 9.73, "HSE06-D3(BJ)": 10.74}}, {"state": "the second arriving gas", "is": "a molecule of NH₃", "lengths_Å": {"N91–H92": 1.01}, "stiff_vibrations_per_cm": [1670, 1671, 3475, 3592, 3594], "bonded_neighbours_Å": {"N91": "H94 1.01, H92 1.01, H93 1.01", "H92": "N91 1.01"}, "loewdin_charges_e": {"N91": -0.82, "H92": 0.33, "mean of all atoms": 0.04}, "homo_lumo_gap_eV": {"r²SCAN+rVV10": 6.23, "HSE06-D3(BJ)": 6.76}}, {"state": "the adsorbed complex", "is": "a minimum off the path, the lowest that was found with the gas whole, which may lie at another site", "energy_eV": -1.06, "lengths_Å": {"N91–H90": 1.54, "F89–H90": 1.0, "N91–H92": 1.02, "H94–F84": 2.26, "F89–Ge54": 3.17}, "stiff_vibrations_per_cm": [1652, 1668, 2592, 3465, 3562, 3590], "bonded_neighbours_Å": {"Ge54": "H77 1.53, Ge56 2.40, Ge60 2.42, Ge44 2.42", "F84": "Ge49 1.76", "F89": "H90 1.00", "H90": "F89 1.00", "N91": "H93 1.01, H94 1.01, H92 1.02", "H92": "N91 1.02", "H94": "N91 1.01"}, "loewdin_charges_e": {"Ge54": 0.13, "F84": -0.49, "F89": -0.54, "H90": 0.43, "N91": -0.71, "H92": 0.34, "H94": 0.34, "mean of all atoms": 0.03}, "gap_eV": {"r²SCAN+rVV10": 1.52, "HSE06-D3(BJ)": 1.93}, "dipole_e_Å": -0.14}, {"state": "the path's start", "is": "a minimum", "energy_eV": -0.58, "lengths_Å": {"Ge49–F89": 1.74, "N91–H90": 1.03, "Ge45–H92": 2.3, "F89–H90": 2.25, "N91–H92": 1.06, "Ge49–Ge45": 5.45}, "other_bonds_since_the_reactants": "Ge49–H81 formed"}, {"state": "the saddle", "is": "a saddle", "energy_eV": -0.34, "lengths_Å": {"Ge49–F89": 1.7, "N91–H90": 1.02, "Ge45–H92": 1.77, "F89–H90": 2.47, "N91–H92": 1.41, "Ge49–Ge45": 6.32}, "angles_deg": {"H90–F89–Ge49": 111, "Ge45–Ge49–F89": 58, "F89–H90–N91": 132, "H92–N91–H90": 109, "N91–H92–Ge45": 162, "Ge49–Ge45–H92": 35}, "imaginary_wavenumber_per_cm": 876, "stiff_vibrations_per_cm": [1622, 1634, 3421, 3546, 3572], "bonded_neighbours_Å": {"Ge45": "H92 1.77, Ge39 2.45, Ge37 2.45, Ge28 2.46", "Ge49": "F85 1.69, F84 1.69, F89 1.70, F87 1.70", "F89": "Ge49 1.70", "H90": "N91 1.02", "N91": "H93 1.01, H94 1.02, H90 1.02", "H92": "Ge45 1.77"}, "loewdin_charges_e": {"Ge45": -0.13, "Ge49": 2.0, "F89": -0.45, "H90": 0.34, "N91": -0.62, "H92": 0.15, "mean of all atoms": 0.03}, "gap_eV": {"r²SCAN+rVV10": 1.61, "HSE06-D3(BJ)": 2.11}, "dipole_e_Å": 0.26}, {"state": "the path's end", "is": "a minimum", "energy_eV": -0.83, "lengths_Å": {"Ge49–F89": 1.69, "N91–H90": 1.01, "Ge45–H92": 1.53, "F89–H90": 2.53, "N91–H92": 2.69, "Ge49–Ge45": 6.73}, "stiff_vibrations_per_cm": [1648, 1656, 2106, 3448, 3567, 3573], "bonded_neighbours_Å": {"Ge45": "H92 1.53, Ge28 2.43, Ge39 2.44, Ge37 2.44", "Ge49": "F85 1.69, F84 1.69, F87 1.69, F89 1.69", "F89": "Ge49 1.69", "H90": "N91 1.01", "N91": "H90 1.01, H93 1.01, H94 1.02", "H92": "Ge45 1.53"}, "loewdin_charges_e": {"Ge45": 0.11, "Ge49": 2.01, "F89": -0.45, "H90": 0.31, "N91": -0.79, "H92": -0.04, "mean of all atoms": 0.03}, "gap_eV": {"r²SCAN+rVV10": 1.97, "HSE06-D3(BJ)": 2.45}, "dipole_e_Å": 0.04}, {"state": "the surface after the step", "is": "a minimum", "lengths_Å": {"Ge45–H92": 1.54}, "stiff_vibrations_per_cm": [2066], "bonded_neighbours_Å": {"Ge45": "H92 1.54, Ge39 2.44, Ge28 2.44, Ge37 2.44", "H92": "Ge45 1.54"}, "loewdin_charges_e": {"Ge45": 0.08, "H92": -0.04, "mean of all atoms": 0.03}, "gap_eV": {"r²SCAN+rVV10": 2.18, "HSE06-D3(BJ)": 2.54}, "band_edges_from_the_vacuum_eV": {"r²SCAN+rVV10": {"highest_filled": -5.01, "lowest_empty": -2.83}, "HSE06-D3(BJ)": {"highest_filled": -5.17, "lowest_empty": -2.64}}, "dipole_e_Å": -0.01}, {"state": "the first leaving gas", "is": "a molecule of GeF₄", "lengths_Å": {"Ge49–F89": 1.69}, "bonded_neighbours_Å": {"Ge49": "F87 1.69, F84 1.69, F85 1.69, F89 1.69", "F89": "Ge49 1.69"}, "loewdin_charges_e": {"Ge49": 2.04, "F89": -0.45, "mean of all atoms": 0.05}, "homo_lumo_gap_eV": {"r²SCAN+rVV10": 8.29, "HSE06-D3(BJ)": 9.84}}, {"state": "the second leaving gas", "is": "a molecule of NH₃", "lengths_Å": {"N91–H90": 1.01}, "stiff_vibrations_per_cm": [1669, 1669, 3474, 3591, 3592], "bonded_neighbours_Å": {"H90": "N91 1.01", "N91": "H90 1.01, H94 1.01, H93 1.01"}, "loewdin_charges_e": {"H90": 0.33, "N91": -0.82, "mean of all atoms": 0.04}, "homo_lumo_gap_eV": {"r²SCAN+rVV10": 6.23, "HSE06-D3(BJ)": 6.76}}]}, "structures": {"about": "Positions in Å of the reacting groups and the atoms that hold them, with the vacuum along +z. The minima and saddles are r²SCAN+rVV10's. The slab is periodic in its plane, so two bonded atoms may be printed a cell apart.", "the path's start": "Ge28 6.00 1.36 11.31; Ge37 4.10 -1.37 13.18; Ge39 7.90 -1.31 13.16; Ge45 5.98 0.22 13.51; Ge49 7.99 -1.80 18.15; H81 8.04 -1.95 16.38; F84 7.94 -1.67 19.86; F85 9.45 -2.71 18.08; F87 7.97 -0.08 17.83; F89 6.36 -2.38 17.96; H90 5.14 -0.76 16.97; N91 5.41 0.22 16.81; H92 5.60 0.36 15.77; H93 4.66 0.84 17.09; H94 6.28 0.42 17.32", "the saddle": "Ge28 6.00 1.39 11.30; Ge37 4.06 -1.40 13.18; Ge39 7.94 -1.39 13.17; Ge45 6.00 0.09 13.38; Ge49 7.83 -2.25 18.96; H81 8.04 -1.95 16.38; F84 7.70 -2.35 20.64; F85 8.98 -3.40 18.47; F87 8.30 -0.66 18.60; F89 6.29 -2.55 18.32; H90 5.64 -0.78 16.72; N91 6.01 0.14 16.53; H92 6.01 0.37 15.14; H93 5.42 0.84 16.97; H94 6.96 0.21 16.90", "the path's end": "Ge28 6.00 1.40 11.21; Ge37 4.00 -1.42 13.24; Ge39 8.00 -1.42 13.22; Ge45 6.00 -0.03 13.18; Ge49 8.53 -2.13 19.05; H81 8.14 -1.94 16.43; F84 8.74 -2.21 20.73; F85 9.83 -2.93 18.33; F87 8.50 -0.49 18.62; F89 7.05 -2.86 18.69; H90 5.79 -1.02 17.49; N91 5.93 -0.40 16.70; H92 6.01 0.94 14.37; H93 5.10 0.18 16.64; H94 6.70 0.22 16.94"}, "notes_on_the_results": {"doubts": ["The path's start lies 0.48 eV above the adsorbed complex. No path up to it was converged, so a higher saddle may lie there.", "At the path's start Ge45–Ge49 and F89–H90 parted already. No saddle was located for that, and one may lie higher.", "Another proposed path, which might be lower, came to nothing in DFT. It reacted in another way first."]}, "run_times": ["r²SCAN+rVV10 relaxation, with the learned potential PET-MAD choosing the steps, 15 runs (84 to 94 atoms): 65 to 368 s each on 16 vCPUs (AMD EPYC, AMD EPYC 9755, Intel Xeon).", "r²SCAN+rVV10 single point, with a search for lower electronic states, 18 runs (84 to 94 atoms): 136 to 599 s each on 16 vCPUs (AMD EPYC, Intel Xeon, Intel Xeon 6975P-C).", "search for the lowest product with the learned potential PET-MAD and D3(BJ), 4 runs (86 to 94 atoms): 101 to 287 s each on 16 vCPUs (AMD EPYC, Intel Xeon).", "r²SCAN+rVV10 relaxation of a molecule in the DFT code, with the learned potential PET-MAD choosing the steps, 6 runs (2 to 5 atoms): 11 to 80 s each on 8 vCPUs (AMD EPYC, Intel Xeon).", "r²SCAN+rVV10 single point of a molecule in the DFT code, with a search for lower electronic states, 6 runs (2 to 5 atoms): 15 to 54 s each on 8 vCPUs (AMD EPYC, Intel Xeon).", "relaxations with the learned potential PET-MAD and D3(BJ) (88 atoms): 152 s on 8 vCPUs (Intel Xeon).", "search for the step's paths with the learned potential PET-MAD and D3(BJ) (94 atoms): 9,699 s on 16 vCPUs (AMD EPYC).", "starts for a second search with the learned potential PET-MAD and D3(BJ) (94 atoms): 256 s on 8 vCPUs (Intel Xeon).", "searches for saddles and their ends with a learned potential, and not DFT (94 atoms): 368 s on one shared H100.", "single points on a second search's paths with the learned potential PET-MAD and D3(BJ) (94 atoms): 98 s on 4 vCPUs (AMD EPYC).", "r²SCAN+rVV10 search for saddles and their ends in the DFT code, with the learned potential PET-MAD choosing the steps (94 atoms): 11,816 s on 16 vCPUs (AMD EPYC).", "first guesses at the step's saddles with the learned potential PET-MAD and D3(BJ) (90 atoms): 245 s on 16 vCPUs (Intel Xeon).", "relaxations with a learned potential, and not DFT (85 atoms): 13 s on one shared H100.", "checks of the proposed structures with the learned potential PET-MAD and D3(BJ) (90 atoms): 26 s on 8 vCPUs (Intel Xeon).", "rev-vdW-DF2 single point of a molecule in the DFT code, with a search for lower electronic states, 4 runs (2 to 5 atoms): 9 to 19 s each on 8 vCPUs (AMD EPYC, Intel Xeon).", "RPBE single point of a molecule in the DFT code, with a search for lower electronic states, 4 runs (2 to 5 atoms): 6 to 11 s each on 8 vCPUs (AMD EPYC).", "HSE06-D3(BJ) single point of a molecule in the DFT code, with a search for lower electronic states, 4 runs (2 to 5 atoms): 10 to 15 s each on 8 vCPUs (AMD EPYC).", "ωB97M-V single point of a molecule in the DFT code, with a search for lower electronic states, 4 runs (2 to 5 atoms): 30 to 44 s each on 8 vCPUs (AMD EPYC).", "rev-vdW-DF2 single point, with a search for lower electronic states (88 atoms): 304 s on 16 vCPUs (Intel Xeon).", "RPBE single point, with a search for lower electronic states (88 atoms): 183 s on 16 vCPUs (Intel Xeon).", "HSE06-D3(BJ) single point, with a search for lower electronic states (88 atoms): 25 s on one H100.", "ωB97M-V single point, with a search for lower electronic states (88 atoms): 79 s on one H100.", "rev-vdW-DF2 single points on 4 structures in the DFT code, with a search for lower electronic states (94 atoms): 580 s on 16 vCPUs (Intel Xeon).", "RPBE single points on 4 structures in the DFT code, with a search for lower electronic states (94 atoms): 705 s on 16 vCPUs (AMD EPYC 9755).", "HSE06-D3(BJ) single points on 4 structures in the DFT code, with a search for lower electronic states (94 atoms): 105 s on one H100.", "ωB97M-V single points on 4 structures in the DFT code, with a search for lower electronic states (94 atoms): 325 s on one H100.", "r²SCAN+rVV10 force constants by finite differences in the DFT code, 5 runs (85 to 94 atoms): 556 to 3,353 s each on 16 vCPUs (Intel Xeon).", "r²SCAN+rVV10 force constants by finite differences in the DFT code, 4 runs (2 to 5 atoms): 25 to 125 s each on 8 vCPUs (AMD EPYC, Intel Xeon)."]}